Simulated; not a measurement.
{"formula": "C18H14N4", "space_group": "P-1", "property": "refractive index and optical absorption", "method": {"name": "r²SCAN+rVV10 by independent particles, moved to HSE06's gap, without excitons, local fields, phonons or spin–orbit coupling", "program": "dft", "known_error": "In our tests on three crystals of molecules or rare-gas atoms the refractive index was 6 to 9% too high, partly because their relaxed cells are denser than the measured ones."}, "notes": ["Local fields, which are strong in a molecule or a molecular ion, would lower the index most along its bonds, and can halve the birefringence.", "The onsets rest on HSE06's gap, which is too narrow in such crystals, and leave out excitons, which lower a real edge and so take back much of that error, or reverse it. In our two tests, that gap lay 0.3 and 0.4 eV above the measured edge of absorption.", "Coordinates of k are in the reciprocal axes of the conventional cell.", "The remaining notes are on the crystal's structure and ground state.", "In a crystal of molecules, the gap in r²SCAN+rVV10 was typically 35 to 45% narrower than by G₀W₀ in our tests."], "values": {"refractive_index_at_long_wavelengths": 1.88, "electronic_permittivity": 3.55, "refractive_index_at_589_nm": 1.97, "refractive_index_at_589_nm_by_polarisation": {"at 45° from a": 1.54, "at 45° from c": 1.88, "at 43° from b": 2.41}, "birefringence_at_long_wavelengths": 0.726, "birefringence_at_589_nm": 0.872, "abbe_number": 13, "onset_of_direct_absorption_at_1_per_μm_eV": 3.78, "onset_above_band_gap_eV": 0.05, "onset_of_direct_absorption_at_10_per_μm_eV": 3.79, "direct_absorption_at_589_nm_per_μm": 0, "efficiency_of_an_ideal_solar_cell_0.5_μm_thick_by_direct_absorption_percent": 0.3}, "structure": {"cell": {"a": 4.636, "b": 6.848, "c": 11.512, "alpha": 78.11, "beta": 86.59, "gamma": 72.92}, "sites": [["C", "2i", 0.0246, 0.0784, 0.1923], ["C", "2i", 0.0524, 0.2762, 0.6559], ["C", "2i", 0.1035, 0.841, 0.3844], ["C", "2i", 0.131, 0.0398, 0.8466], ["C", "2i", 0.1412, 0.0192, 0.3081], ["C", "2i", 0.1686, 0.2193, 0.7712], ["C", "2i", 0.2963, 0.1431, 0.3489], ["C", "2i", 0.3268, 0.3509, 0.8101], ["C", "2i", 0.4299, 0.5417, 0.0549], ["H", "2i", 0.0602, 0.2153, 0.134], ["H", "2i", 0.0853, 0.4141, 0.5978], ["H", "2i", 0.1986, 0.7963, 0.473], ["H", "2i", 0.2289, -0.0054, 0.9349], ["H", "2i", 0.1938, 0.6311, 0.0352], ["H", "2i", 0.3654, 0.4785, 0.7416], ["H", "2i", 0.4301, 0.4115, 0.129], ["N", "2i", 0.4141, 0.3197, 0.9168], ["N", "2i", 0.4188, 0.2466, 0.3818]], "relaxed_in": "r²SCAN+rVV10", "starting_structure": "a measured one from the Crystallography Open Database"}, "ground_state": {"method": "r²SCAN+rVV10", "program": "dft", "energy_above_hull_meV_per_atom": 253, "magnetic_order": "none"}, "notes_on_the_results": {"notes": ["Every transition is moved up by 0.73 eV, which makes the least direct gap 3.78 eV, as in HSE06. The band gap in HSE06 is 3.73 eV, and without phonons nothing is absorbed between the two.", "The transition across r²SCAN+rVV10's least direct gap, at the zone-boundary point k = (0.5, 0, 0), is allowed: its Kane energy 2|p|²/m is 2.47 eV, as a mean over polarisations.", "Some polarisation reaches 1 per μm at 3.78 eV, and at 4.10 eV all of them do, a spread of 0.32 eV. The first polarisation lies at 37° from a and the last at 47° from b, 87° apart.", "Up to 11 eV, the mean ε₂, smoothed by 0.1 eV, has peaks of 5.0 at 4.1 eV, 4.8 at 4.7 eV, 2.9 at 5.8 eV and 3.5 at 9.0 eV."]}, "run_times": {"this_property": ["HSE06 single point with band energies (36 atoms, 24 k-points, bands at 5 k-points): 20 s on 16 vCPUs (AMD EPYC).", "r²SCAN+rVV10 single point with independent-particle optics (36 atoms, 64 k-points, 138 bands, k·p interpolation between the k-points): 24 s on 16 vCPUs (AMD EPYC).", "r²SCAN+rVV10 single point with independent-particle optics (36 atoms, 64 k-points, 1 k-point for the optics, 51 empty bands): 19 s on 16 vCPUs (AMD EPYC).", "Together these used 17 vCPU-minutes."]}}